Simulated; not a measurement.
{"formula": "CoTiTeO6", "space_group": "P-31c", "property": "band gap", "method": {"name": "HSE06, without phonons or spin–orbit coupling, but for the values that name the coupling", "program": "dft", "known_error": "In our tests on 44 magnetic insulators of 3d metals, HSE06 missed the measured gap, mostly an edge of absorption, by 0.7 eV on average, and was usually too wide."}, "notes": ["Excitations within a partly filled d shell can absorb light far below this gap.", "That is with the moments along c, and is only an estimate, since a magnet's band edges may be other states in the two methods.", "The remaining notes are on the crystal's structure and ground state.", "r²SCAN+U can choose the wrong magnetic order, or give one to a crystal that really has none."], "structure": {"cell": {"a": 5.093, "c": 8.925}, "sites": [["Co", "2b", 0, 0, 0], ["Ti", "2c", "1/3", "2/3", 0.25], ["Te", "2d", "2/3", "1/3", 0.25], ["O", "12i", 0.006, 0.358, 0.6333]], "relaxed_in": "r²SCAN+U (U = 2.3 eV on Co and 1.4 eV on Ti)", "starting_structure": "a calculated one from the Alexandria database"}, "values": {"band_gap_eV": 3.46, "gap_type": "indirect", "valence_top_at": "M", "conduction_bottom_at": "Γ", "least_direct_gap_eV": 3.54, "least_direct_gap_at": "Γ", "band_gap_with_spin_orbit_eV": 3.46, "sizes_of_the_largest_moments_within_atomic_spheres_μB": {"Co": 2.69}}, "ground_state": {"method": "r²SCAN+U", "program": "dft", "energy_above_hull_meV_per_atom": 51, "band_gap_eV": 2.65, "band_gap_with_spin_orbit_eV": 2.65, "magnetic_order": "antiferromagnetic"}, "notes_on_the_results": {"notes": ["Spin–orbit coupling doesn't change the gap in r²SCAN+U on this structure, and so is taken not to change HSE06's."]}, "run_times": {"this_property": ["HSE06 single point with band energies (18 atoms, 48 k-points, bands at 3 k-points, spin-polarised): 67 s on 16 vCPUs (AMD EPYC)."]}}